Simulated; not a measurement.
{"series": "Loss of SiMe3 from MMe3(SiMe3) as a radical, in the gas", "what_changes": "the central atom, M", "about": "These values are gathered from the members' own records, and the series may have further members that aren't given here. A pair of members is compared in the methods that have both. The methods disagree on it if two put it in opposite orders, each by more than any stated margin, and it's otherwise too close to tell if one is within that margin. Signs are counted likewise. A percentage is null where the mean size is within the margin. Agreement between methods doesn't show that they're right.", "quantities": [{"quantity": "the reaction's enthalpy at 298 K, in kJ/mol", "methods_and_checks": ["Single points, in Gaussian bases, on PBE0-D3(BJ) structures, with shared vibrational and spin–orbit terms. CCSD(T) is in a triple-zeta basis, with MP2's correction to quadruple zeta. A member may never have been made. The check that follows covers only the members that are marked as within it. On 36 measured main-group bond enthalpies (nearly all to H, halogens or alkyls, and none of them to Ga or In), ωB97M-V is off by a mean of 10 kJ/mol (3.1%), and passes the marks that were set beforehand."], "members": [{"member": "SiMe3(SiMe3)", "note": "It's within the check.", "ωB97M-V": 338.4, "PBE0-D3(BJ)": 318.0, "r²SCAN-D4": 303.2, "ωB97M(2)": 333.2, "CCSD(T)": 331.1}, {"member": "GeMe3(SiMe3)", "note": "It's within the check.", "ωB97M-V": 315.8, "PBE0-D3(BJ)": 304.3, "r²SCAN-D4": 291.6, "ωB97M(2)": 319.0, "CCSD(T)": 318.9}, {"member": "SnMe3(SiMe3)", "note": "It's within the check.", "ωB97M-V": 287.0, "PBE0-D3(BJ)": 275.3, "r²SCAN-D4": 260.2, "ωB97M(2)": 288.6, "CCSD(T)": 287.3}], "agreement": {"margin": 4.0, "all methods": {"on_each_member's_sign": {"agree": 3, "disagree": 0}, "on_each_pair's_order": {"agree": 3, "disagree": 0}}, "PBE0-D3(BJ) against ωB97M-V": {"on_each_member's_sign": {"agree": 3, "disagree": 0}, "on_each_pair's_order": {"agree": 3, "disagree": 0}, "mean_difference": -14.5, "mean_absolute_difference_as_percent_of_the_mean_size": 4.6, "mean_absolute_difference_in_changes_between_members_as_percent_of_their_mean_size": 17.3}, "r²SCAN-D4 against ωB97M-V": {"on_each_member's_sign": {"agree": 3, "disagree": 0}, "on_each_pair's_order": {"agree": 3, "disagree": 0}, "mean_difference": -28.7, "mean_absolute_difference_as_percent_of_the_mean_size": 9.2, "mean_absolute_difference_in_changes_between_members_as_percent_of_their_mean_size": 21.4}, "ωB97M(2) against ωB97M-V": {"on_each_member's_sign": {"agree": 3, "disagree": 0}, "on_each_pair's_order": {"agree": 3, "disagree": 0}, "mean_difference": -0.133, "mean_absolute_difference_as_percent_of_the_mean_size": 1.1, "mean_absolute_difference_in_changes_between_members_as_percent_of_their_mean_size": 16.3}, "CCSD(T) against ωB97M-V": {"on_each_member's_sign": {"agree": 3, "disagree": 0}, "on_each_pair's_order": {"agree": 3, "disagree": 0}, "mean_difference": -1.3, "mean_absolute_difference_as_percent_of_the_mean_size": 1.1, "mean_absolute_difference_in_changes_between_members_as_percent_of_their_mean_size": 20.2}}}, {"quantity": "the length of the bond that breaks, in Å", "methods_and_checks": ["Relaxed in PBE0-D3(BJ), in the DFT code. On 33 measured gas-phase bond lengths, PBE0-D3(BJ) is off by a mean of 0.009 Å (0.5%), and passes the marks that were set beforehand."], "members": [{"member": "SiMe3(SiMe3)", "PBE0-D3(BJ)": 2.349}, {"member": "GeMe3(SiMe3)", "PBE0-D3(BJ)": 2.382}, {"member": "SnMe3(SiMe3)", "PBE0-D3(BJ)": 2.577}]}]}